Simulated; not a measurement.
{"fragment": "Al(hfac)(CH3)2", "formula": "AlC7H7O2F6", "abbreviations": {"hfac": "hexafluoroacetylacetonate, C5HO2F6"}, "face": "Cu(111)", "about": "Part of a network of reactions for the thermal atomic layer deposition of Cu on itself. The slab was cut from the crystal at rev-vdW-DF2's lattice (a = 3.608 Å), and is 6.2 Å thick, with its lowest 50% of atoms held. In rev-vdW-DF2's tests of this slab with Cl, CO and an adatom, a finer k-mesh than the energies' moved an energy of adsorption by up to 0.02 eV (1.4%), a wider cell (where the site was the same) by 0.03 eV (2.2%), and more held layers by 0.04 eV (3.0%), where the percentages are of those energies' mean size.", "method": "Plane-wave PAW DFT. rev-vdW-DF2 made the structures and vibrations, from starts that learned potentials proposed, and r²SCAN+rVV10, optB88-vdW and RPBE are single points on those structures. optB88-vdW is close kin to rev-vdW-DF2, so their agreement shows little, and RPBE has no dispersion, so it binds large fragments too weakly. A star marks what is adsorbed. Each fragment is alone in its cell on a clean face, where a film that grows is crowded and rough. Energies are electronic, with no zero-point energy unless they say so. The slab is Cu100, with its lowest 50 atoms held, in a cell of 1.41 nm² by 27.5 Å, with a dipole correction. Its k-mesh is 2×2 shifted for structures and 3×3 shifted for energies, which are extrapolated from a Gaussian smearing of 0.2 eV. Each energy had a search for lower electronic states. rev-vdW-DF2's also tested for a magnet, and the other methods have spin only where it found one. Free molecules and solids were relaxed in rev-vdW-DF2 too, in cells and meshes of their own, and each method has one cutoff for them and the slab. Atoms count as bonded within 1.22 times the sum of their covalent radii plus 0.1 Å, and hollows of different stacking aren't told apart. Wavenumbers are with the slab held still, so by the reduced mass the stretch of a bond to one of its atoms is too low, by up to about half where that atom is much the lighter.", "search": "The learned potential PET-MAD relaxed 112 starts, which were made by docking it at random sites. It then tried 96 changes to the lowest. Another learned potential relaxed 144 more starts. DFT relaxed 4 of the proposed structures.", "known_errors": ["Against 9 binding energies of H, O and small molecules on Ru, Rh and Ir, derived from measurements, the mean absolute error was 0.33 eV (29% of the mean size) in rev-vdW-DF2, 0.49 (43%) in r²SCAN+rVV10, 0.33 (29%) in optB88-vdW and 0.29 (25%) in RPBE. In rev-vdW-DF2, all of them were too strong. RPBE's error is mostly that of NH₃ and two alkanes, which it binds too weakly or not at all. In rev-vdW-DF2, 7 differences between them of over 0.2 eV (0.61 on average) were 25% off, and 100% had the right sign. So rev-vdW-DF2 missed our pass mark (0.2 eV and 25%, with differences under 50% off and 85% right in sign). Trends between faces are barely tested. No measured case had a halogen, a precursor or a large ligand, or was on Mo or a compound.", "In all 26 whole reactions that were checked against tabulated enthalpies (of metal halides, carbonyls and RuO₄), all four methods put the way from the gaseous precursor to the film too far uphill, by a mean 1.6 to 1.9 eV a molecule (47% to 57% of the mean size). Their spread doesn't show this error, and how it's shared among the steps is unknown.", "A random 75 early fragments were searched again, about three times as hard and from another seed. In rev-vdW-DF2 that found a state over 0.1 eV lower (3% of a mean formation energy) in 6 of them, by at most 0.8 eV. The larger ones among them had had about 50 to 65 starts on PET-MAD, where later ones have 112."], "first_starts_that_became_something_else_on_PET-MAD": {"Al(hfac)(CH3)* + CH3*": 51}, "adsorption_energy_eV": {"reaction": "Al(hfac)(CH3)2(g) → Al(hfac)(CH3)2*", "rev-vdW-DF2": -0.59, "r²SCAN+rVV10": -0.83, "optB88-vdW": -0.82, "RPBE": 0.41, "range": "1.24 eV, 187% of their mean size (0.24 eV without RPBE)", "signs": "differ, but only by RPBE's"}, "formation_energy_eV": {"reaction": "Al(solid) + 7 CH4(g) + 2 H2O(g) + 6 HF(g) → Al(hfac)(CH3)2* + 15.5 H2(g)", "rev-vdW-DF2": 8.57, "r²SCAN+rVV10": 9.13, "optB88-vdW": 7.84, "RPBE": 11.46, "range": "3.62 eV, 39% of their mean size (1.29 eV without RPBE)", "signs": "agree"}, "desorption": {"about": "Whole, by detailed balance with an ideal gas, assuming that every collision sticks with no barrier, on 15 sites a nm². It may react sooner. The adsorbate's atoms vibrate harmonically on a rigid slab, with imaginary modes and those under 50 cm⁻¹ raised to that, which understates the entropy of what is loosely bound.", "°C": [200, 300, 400], "rev-vdW-DF2_zero_point_change_on_adsorbing_eV": -0.01, "free_energy_of_adsorption_at_10_Pa_eV": {"rev-vdW-DF2": [0.76, 1.03, 1.3], "r²SCAN+rVV10": [0.52, 0.79, 1.06], "optB88-vdW": [0.53, 0.8, 1.07]}, "log10_rate_constant_per_s": {"rev-vdW-DF2": [11.8, 12.7, 13.4], "r²SCAN+rVV10": [9.2, 10.6, 11.6], "optB88-vdW": [9.4, 10.7, 11.7], "range": [2.6, 2.1, 1.8]}, "unbound_at_this_structure_or_too_weakly_bound_for_a_rate_in": ["RPBE"]}, "in_rev-vdW-DF2": {"bonded": "no bond to the slab", "bonds_to_the_slab_Å": "none, and the nearest contact is 2.17 Å", "own_bonds_Å": {"Al1–C2": 1.95, "Al1–C6": 1.96, "Al1–O10": 1.88, "O10–C11": 1.27, "C11–C12": 1.4, "C12–C14": 1.4, "Al1–O15": 1.88, "C14–O15": 1.27, "C14–C16": 1.54, "C16–F17": 1.35, "C16–F18": 1.35, "C16–F19": 1.35, "C11–C20": 1.54, "C20–F21": 1.35, "C20–F22": 1.35, "C20–F23": 1.35}, "bader_charge_e": -0.1, "bader_charges_e": {"Al1": 2.39, "C2": -0.72, "C6": -0.7, "O10": -1.25, "C11": 0.81, "C12": -0.02, "C14": 0.81, "O15": -1.25, "C16": 1.77, "F17": -0.64, "F18": -0.61, "F19": -0.63, "C20": 1.77, "F21": -0.63, "F22": -0.64, "F23": -0.61}, "work_function_eV": {"clean": 5.04, "with_it": 4.92}, "largest_move_of_a_slab_atom_Å": 0.02, "wavenumbers_cm-1": "4i 14 17 32 36 37 41 43 50 63 84 94 96 108 124 144 145 211 227 247 256 269 301 309 346 382 485 496 503 509 559 582 601 611 621 645 674 692 699 717 730 747 791 808 932 1080 1084 1091 1117 1124 1127 1142 1197 1204 1285 1350 1388 1405 1406 1451 1526 1566 2784 2933 2957 3003 3003 3004 3154", "poses_and_their_eV_above_it_on_the_structures_mesh": [["no bond to the slab", 0.0], ["O to 1 Cu (×2); C to 1 Cu (×3)", 0.17], ["O to 1 Cu; C to 1 Cu (×2)", 0.19]], "structure_Å": "Al1 0.00 0.00 4.57; C2 -0.35 0.33 6.45; H3 -0.16 1.38 6.72; H4 -1.40 0.12 6.72; H5 0.29 -0.29 7.11; C6 -0.96 0.83 3.07; H7 -1.02 1.93 3.12; H8 -1.98 0.43 2.95; H9 -0.38 0.57 2.15; O10 0.02 -1.85 4.25; C11 1.03 -2.56 3.95; C12 2.34 -2.11 3.75; H13 3.12 -2.82 3.49; C14 2.66 -0.76 3.94; O15 1.84 0.17 4.23; C16 4.13 -0.31 3.88; F17 4.93 -1.24 3.33; F18 4.56 -0.08 5.15; F19 4.26 0.83 3.18; C20 0.73 -4.07 3.90; F21 -0.41 -4.32 3.22; F22 1.73 -4.77 3.31; F23 0.59 -4.54 5.16"}, "run_times": ["a search for a fragment's poses with the learned potential PET-MAD (123 atoms): 1,838 s on 16 vCPUs (Intel Xeon).", "relaxations with a learned potential, and not DFT (123 atoms): 37 s on one shared H100.", "rev-vdW-DF2 relaxation of a slab, 5 runs (100 to 123 atoms): 52 to 1,068 s each on 16 vCPUs (AMD EPYC, Intel Xeon).", "rev-vdW-DF2 single point on a slab, with a search for lower electronic states, 2 runs (100 atoms): 37 to 1,438 s each on 16 vCPUs (AMD EPYC, Intel Xeon).", "r²SCAN+rVV10 single point on a slab, with a search for lower electronic states, 2 runs (100 to 123 atoms): 196 to 631 s each on 16 vCPUs (AMD EPYC).", "optB88-vdW single point on a slab, with a search for lower electronic states, 2 runs (100 to 123 atoms): 139 to 173 s each on 16 vCPUs (Intel Xeon).", "RPBE single point on a slab, with a search for lower electronic states, 2 runs (100 to 123 atoms): 89 to 164 s each on 16 vCPUs (Intel Xeon).", "a run of the DFT code that needed more memory (123 atoms): 1,058 s on 16 vCPUs (AMD EPYC).", "rev-vdW-DF2 single point on a slab, with a search for lower electronic states (123 atoms): 518 s on 32 vCPUs (AMD EPYC).", "rev-vdW-DF2 force constants of an adsorbate by finite differences in the DFT code, 4 runs (123 atoms): 1,122 to 5,661 s each on 16 vCPUs (AMD EPYC, Intel Xeon)."]}